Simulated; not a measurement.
{"formula": "C5H6N2OS", "space_group": "P2_1/c", "property": "relaxed structure and formation energy", "method": {"name": "r²SCAN+rVV10", "program": "dft", "known_error": "On molecular and organic crystals with hydrogen in our tests, none with a Hubbard U, it put 14 formation energies 0.1 eV per atom below their measured enthalpies, and made volumes 5% too small, on average. Its competing phases and elements may have used any of our builds. Put on one zero, their energies agreed within 0.13 meV per atom in nine of ten, but about one magnetic run in fifty ended in another state."}, "notes": ["The hull is built from a list of measured and predicted phases of these elements, in the same method. Most of those were relaxed by a learned potential and then loosely by DFT, which in a few left the potential's cell as it was.", "The formation energy leaves out zero-point energy, which matters with so much hydrogen, and in our tests those of compounds rich in N–H bonds lay 0.06 to 0.19 eV per atom below their measured enthalpies.", "The cohesive energy is relative to free atoms, and not to free molecules.", "An organic compound can lie far above the hull and still keep, since its bonds change only over high barriers.", "The groups are judged by their atoms' distances, and leave out bonds to metals.", "A label such as C1 counts that element's sites, in the structure's order.", "The formation energy is relative to graphite, H₂ molecules, O₂ molecules, N₂ molecules and orthorhombic S₈.", "In a crystal of molecules, the gap in r²SCAN+rVV10 was typically 35 to 45% narrower than by G₀W₀ in our tests."], "values": {"formation_energy_eV_per_atom": -0.24, "energy_above_hull_meV_per_atom": 137, "cohesive_energy_eV_per_atom": 4.78, "band_gap_eV": 2.96, "gap_is_direct": false, "least_direct_gap_eV": 3.0, "density_g_per_cm3": 1.59, "volume_Å3_per_atom": 9.89, "magnetic_order": "none", "covalent_groups_of_non_metals_per_formula_unit": {"C5H6N2OS": 1}, "dimensions_of_bonding": 0, "is_polar": false, "nearest_neighbours_Å": {"H–N": 1.03, "C–H": 1.08, "C–O": 1.24, "C–N": 1.35, "C–C": 1.36, "C–S": 1.67}, "neighbours": {"C1": "1 H at 1.08 Å, 1 C at 1.36 Å and 1 N at 1.36 Å (C–C–N 122°)", "C2": "2 N at 1.35 and 1.36 Å (115° apart) and 1 S at 1.67 Å", "C3": "3 C (1 at 1.36, 1 at 1.44 and 1 at 1.49 Å)", "C4": "1 O at 1.24 Å, 1 N at 1.38 Å and 1 C at 1.44 Å", "C5": "3 H (2 at 1.09 and 1 at 1.10 Å) and 1 C at 1.49 Å", "H1, H3, H4 and H6": "1 C at 1.08 to 1.10 Å", "H2": "1 N at 1.03 Å, facing 1 S at 2.28 Å (N–H···S 166°)", "H5": "1 N at 1.03 Å, facing 1 O at 1.78 Å (N–H···O 147°)", "O": "1 C at 1.24 Å", "N1 and N2": "1 H at 1.03 Å and 2 C at 1.35 to 1.38 Å (C–N–C 123 to 127°)", "S": "1 C at 1.67 Å"}, "lowest_mixture_of_other_formulas": [{"formula": "NH4CH2O2N", "space_group": "Ibam", "share_of_atoms": 0.367, "formation_energy_eV_per_atom": -0.731, "structure_is_from": "the Materials Project"}, {"formula": "C", "share_of_atoms": 0.289}, {"formula": "(NH4)2S5", "space_group": "P2_1/c", "share_of_atoms": 0.167, "formation_energy_eV_per_atom": -0.3, "structure_is_from": "the Materials Project"}, {"formula": "(NH4)2S", "space_group": "Fm-3m", "share_of_atoms": 0.122, "formation_energy_eV_per_atom": -0.377, "structure_is_from": "OQMD"}, {"formula": "C3H6N6", "space_group": "P2_1/c", "share_of_atoms": 0.056, "formation_energy_eV_per_atom": -0.23}], "energy_above_that_mixture_meV_per_atom": 137}, "measured": ["Measured at 295 K: a = 4.263 Å, b = 14.512 Å, c = 10.255 Å and β = 92.27° (Acta Crystallographica C, 2002; COD 2012958). The relaxed volume is 6.4% smaller. In the measured cell, the relaxed fractional coordinates put every atom but H within 0.06 Å of its measured place, and every H within 0.31 Å. A measured place of H is often rough, above all where it was found with X-rays, which hardly see H and put it too near the atom that it is bonded to.", "Measured: volume 10.56 Å³/atom (295 K, diffraction).", "Measured: volume 10.01 Å³/atom (100 K, diffraction)."], "structure": {"cell": {"a": 4.134, "b": 14.319, "c": 10.026, "beta": 89.93}, "sites": [["C", "4e", 0.0672, 0.2013, 0.1503], ["C", "4e", 0.1191, 0.1329, 0.6294], ["C", "4e", 0.1358, 0.6934, 0.4554], ["C", "4e", 0.2275, 0.7217, 0.0223], ["C", "4e", 0.267, 0.6029, 0.5045], ["H", "4e", 0.1458, 0.1419, 0.209], ["H", "4e", 0.1499, 0.5798, 0.0242], ["H", "4e", 0.1651, 0.5846, 0.602], ["H", "4e", 0.2151, 0.5469, 0.4343], ["H", "4e", 0.3475, 0.2156, 0.7696], ["H", "4e", 0.5284, 0.6071, 0.5189], ["O", "4e", 0.4193, 0.7164, 0.1166], ["N", "4e", 0.089, 0.6403, 0.9743], ["N", "4e", 0.1891, 0.2149, 0.6907], ["S", "4e", 0.2786, 0.0313, 0.6788]], "relaxed_in": "r²SCAN+rVV10", "before_relaxation": {"source": "a measured one from the Crystallography Open Database", "space_group": "P2_1/c", "cell": {"a": 4.263, "b": 14.512, "c": 10.255, "beta": 92.27}, "sites": [["C", "4e", 0.0589, 0.2028, 0.1512], ["C", "4e", 0.1121, 0.1334, 0.6305], ["C", "4e", 0.1428, 0.695, 0.4528], ["C", "4e", 0.2337, 0.721, 0.0208], ["C", "4e", 0.2751, 0.6051, 0.5014], ["H", "4e", 0.127, 0.1541, 0.205], ["H", "4e", 0.156, 0.5895, 0.022], ["H", "4e", 0.22, 0.5914, 0.587], ["H", "4e", 0.226, 0.5523, 0.443], ["H", "4e", 0.332, 0.2119, 0.764], ["H", "4e", 0.491, 0.6085, 0.507], ["O", "4e", 0.4214, 0.7165, 0.1144], ["N", "4e", 0.0951, 0.6406, 0.973], ["N", "4e", 0.1812, 0.214, 0.6913], ["S", "4e", 0.2706, 0.033, 0.6789]]}}, "notes_on_the_results": {"notes": ["DFT reaches this structure both by itself and after a learned potential has taken the relaxation's first steps. No distortion of lower symmetry was looked for, except any that an order of spins or orbitals brings, so the crystal may be unstable against one.", "Its volume ends 6% smaller than in the measured structure from which it began. The calculation leaves out thermal and zero-point expansion.", "The strongest bonds, judged by their lengths, form separate C₅H₆ON₂S groups, and the shortest contact between those is H–O at 1.78 Å. Between atoms other than H it is O–N at 2.71 Å.", "Another structure of this formula, a measured one (COD 1511815) in space group P2_1/c too, made of separate C₅H₆ON₂S molecules whose atoms are bonded differently, lies 11 meV per atom below the crystal. That structure has a formation energy of −0.250 eV per atom and 9.6 Å³ per atom, and is listed with 60 atoms in its primitive cell. On its own mesh of k-points, that structure's gap is 3.0 eV in r²SCAN+rVV10.", "No moments survive from a start with parallel spins.", "The band gap is indirect, from the zone-boundary point k = (0.5, 0, 0) to a point near k = (0.21, 0, 0.08). The least direct gap lies at the zone-boundary point k = (0.5, 0, 0). Here k is in the reciprocal axes of the conventional cell."]}, "run_times": {"relaxation_and_ground_state": ["The learned potential PET-MAD, first guess at the structure, which DFT may not use (60 atoms): 21 s on 4 vCPUs (Intel Xeon).", "r²SCAN+rVV10 single point, 2 runs (60 atoms, 16 k-points, spin-polarised): 12 to 38 s each on 16 vCPUs (AMD EPYC).", "r²SCAN+rVV10 relaxation, 5 runs (60 atoms): from 8 s (20 k-points, 2 steps) to 29 s (16 k-points, 12 steps) on 16 vCPUs (AMD EPYC), summing to 82 s.", "r²SCAN+rVV10 single point with band energies, 2 runs (60 atoms, 20 k-points): 16 s (bands at 45 k-points) and 16 s (bands at 28 k-points) on 16 vCPUs (AMD EPYC).", "Together these used 45 vCPU-minutes."]}}